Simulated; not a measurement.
{"formula": "BaSbO2F", "space_group": "Cmcm", "property": "band gap under pressure", "method": {"name": "r²SCAN, from cells of slightly less and more volume with the shape and atoms relaxed, at 0 K", "program": "dft", "known_error": "In our tests of r²SCAN on nine mostly stiff crystals without moments, the gap's dE/d ln V was on average 1.0 eV from the measured one and its dE/dP 7 meV per GPa, though a soft crystal's error per GPa can be many times that."}, "notes": ["The slopes leave out spin–orbit coupling, which can change them.", "The remaining notes are on the crystal's structure and ground state.", "The gap in r²SCAN is typically 20 to 30% too narrow, by our tests."], "caution": "Some of these results are doubtful; see the notes after them.", "values": {"gap_slope_with_pressure_meV_per_GPa": -11.6, "gap_slope_with_log_volume_eV": 0.62, "least_direct_gap_slope_with_log_volume_eV": 0.67, "hydrostatic_bulk_modulus_GPa": 53.2}, "structure": {"cell": {"a": 5.56, "b": 12.583, "c": 5.328}, "sites": [["Ba", "4c", 0, 0.1456, 0.25], ["Sb", "4c", 0, 0.4282, 0.25], ["O", "8e", 0.2735, 0, 0], ["F", "4c", 0, 0.7573, 0.25]], "relaxed_in": "r²SCAN", "starting_structure": "a calculated one from the Open Quantum Materials Database"}, "ground_state": {"method": "r²SCAN", "program": "dft", "energy_above_hull_meV_per_atom": 86, "band_gap_eV": 3.3, "band_gap_with_spin_orbit_eV": 3.29, "magnetic_order": "none"}, "notes_on_the_results": {"notes": ["With 2% less and more volume (steps of 0.02 in ln V), and the shape and atoms relaxed, the pressure changes by +1.15 and −0.98 GPa, which is a bulk modulus of 53.2 GPa. Each 1% of volume changes a by 0.53%, b by 0.33% and c by 0.14%.", "The r²SCAN gap changes by −10 meV when squeezed and by +15 meV when stretched, so dE/d ln V is 0.62 eV and dE/dP is −11.6 meV per GPa.", "The least direct gap changes by −11 meV when squeezed and by +16 meV when stretched, so its dE/d ln V is 0.67 eV and its dE/dP is −12.5 meV per GPa.", "Its elastic constants didn't settle whether the structure is mechanically stable, and these results are for it with its symmetry kept.", "A slope of under 1 eV in the volume is within the method's error, so even its sign is unsure."]}, "run_times": {"this_property": ["r²SCAN relaxation in a fixed cell, 8 runs (10 atoms, 200 k-points): from 5 s (1 step) to 20 s (5 steps) on 16 vCPUs, summing to 91 s.", "r²SCAN single point with band energies, 3 runs (10 atoms, 48 k-points): from 17 s (bands at 48 k-points) to 28 s (bands at 50 k-points) on 4 vCPUs (Intel Xeon), summing to 72 s.", "Together these used 29 vCPU-minutes."]}}